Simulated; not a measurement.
{"formula": "MgAg2Ga3", "space_group": "Cmmm", "property": "orbital make-up of the electronic states", "method": {"name": "r²SCAN, with Löwdin's projections of the states", "program": "our DFT code", "known_error": "In our tests on 61 crystals, our DFT code and VASP agreed within 0.05 eV on a centre and 1 point on a share nine times in ten, but another choice of orbitals often changes a share by 10 to 60% of itself, and typically moves a centre by 0.1 eV, or by 0.3 for an early metal's d and 0.7 for a metal's p."}, "notes": ["Our DFT code projects the states on free atoms' orbitals, made orthogonal by Löwdin's method, and our own script averages over energy, so counts and shares are approximate.", "A shell's centre is the mean energy of the middle 80% of its filled states, over all its element's atoms, and its marks are the means around their 10% and 90% points. Its count includes its share of the bonds, so a formally empty shell has one too.", "Energies are from the Fermi level, and states are counted down to −12 eV, or −17 for Ga 4s and Ga 4p. A shell may have gaps between its marks, so its centre is a mean and needn't be a level. Weight in a distant band can pull a mark far out, and the centre too.", "Densities of states are of both spins, and are converged to about 5%, except beside narrow peaks and in dips. Those at the Fermi level are averaged over about 0.1 eV, so beside a steep edge they take in its tail.", "The rest of the states lies in shells that aren't named, such as most elements' outer s, or in no orbital, as between the atoms. Most metals' empty p shells aren't projected on, so their neighbours' counts and shares take in part of that weight."], "values": {"filled_shells": {"Ag 4d": {"electrons_per_atom": 9.8, "centre_eV": -5.58, "lower_mark_eV": -6.5, "upper_mark_eV": -4.4}, "Ga 4s": {"electrons_per_atom": 1.4, "centre_eV": -5.98, "lower_mark_eV": -9.8, "upper_mark_eV": -1.3}, "Ga 4p": {"electrons_per_atom": 2.3, "centre_eV": -3.88, "lower_mark_eV": -8.3, "upper_mark_eV": -0.7}}, "states_at_the_fermi_level_per_eV_per_atom": 0.34, "mean_states_per_eV_per_atom_in_ranges_from_the_fermi_level": {"−1.5 to 0 eV": 0.28, "−0.3 to 0 eV": 0.31, "0 to 0.3 eV": 0.34, "0 to 1.5 eV": 0.34}, "shares_at_the_fermi_level_percent": {"Ga 4p": 50, "Ga 4s": 20, "Ag 4d": 7, "the rest": 23}, "states_at_the_fermi_level_per_eV_per_atom_of_its_element": {"Ag 4d": 0.071, "Ga 4s": 0.14, "Ga 4p": 0.34}}, "structure": {"cell": {"a": 5.104, "b": 8.97, "c": 4.639}, "sites": [["Mg", "2a", 0, 0, 0], ["Ag", "4i", 0, 0.3346, 0], ["Ga", "2c", 0.5, 0, 0.5], ["Ga", "4j", 0, 0.1763, 0.5]], "relaxed_in": "r²SCAN", "starting_structure": "a calculated one from the Alexandria database"}, "ground_state": {"method": "r²SCAN", "program": "our DFT code", "energy_above_hull_meV_per_atom": 109, "magnetic_order": "none"}, "notes_on_the_results": {"notes": ["Within 1.5 eV of the Fermi level the density of states, per eV and atom and averaged over about 0.1 eV, is highest (0.35) at +1.15 eV. Within 1.5 eV of the Fermi level it is lowest (0.25) at −1.35 eV."]}, "run_times": {"this_property": ["Our DFT code, r²SCAN single point with density of states (6 atoms, 8×8×8 k-mesh, 3,150-point k-mesh for the density of states): 17 s on 16 vCPUs (AMD EPYC)."]}}